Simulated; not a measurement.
{"formula": "Na6Sn2S7", "space_group": "C2/c", "property": "band gap under pressure", "method": {"name": "r²SCAN, from cells of slightly less and more volume with the shape and atoms relaxed, at 0 K", "program": "dft", "known_error": "In our tests of r²SCAN on nine mostly stiff crystals without moments, the gap's dE/d ln V was on average 1.0 eV from the measured one and its dE/dP 7 meV per GPa, though a soft crystal's error per GPa can be many times that."}, "notes": ["The slopes leave out spin–orbit coupling, which can change them.", "The remaining notes are on the crystal's structure and ground state.", "The gap in r²SCAN is typically 20 to 30% too narrow, by our tests."], "caution": "Some of these results are doubtful; see the notes after them.", "values": {"gap_slope_with_pressure_meV_per_GPa": 28.8, "gap_slope_with_log_volume_eV": -0.7, "least_direct_gap_slope_with_log_volume_eV": -0.7, "hydrostatic_bulk_modulus_GPa": 24.4}, "structure": {"cell": {"a": 9.38, "b": 10.741, "c": 15.234, "beta": 105.42}, "sites": [["Na", "4a", 0, 0, 0], ["Na", "4e", 0, 0.0689, 0.25], ["Na", "8f", 0.1004, 0.3565, 0.5742], ["Na", "8f", 0.2237, 0.2287, 0.8631], ["Sn", "8f", 0.159, 0.4118, 0.3644], ["S", "4e", 0, 0.5466, 0.25], ["S", "8f", 0.0408, 0.2294, 0.3966], ["S", "8f", 0.1216, 0.1341, 0.679], ["S", "8f", 0.2029, 0.4376, 0.9845]], "relaxed_in": "r²SCAN", "starting_structure": "a measured one from the Crystallography Open Database"}, "ground_state": {"method": "r²SCAN", "program": "dft", "energy_above_hull_meV_per_atom": 17, "band_gap_eV": 2.65, "band_gap_with_spin_orbit_eV": 2.65, "magnetic_order": "none"}, "notes_on_the_results": {"notes": ["With 2% less and more volume (steps of 0.02 in ln V), and the shape and atoms relaxed, the pressure changes by +0.51 and −0.46 GPa, which is a bulk modulus of 24.4 GPa. Each 1% of volume changes a by 0.50%, b by 0.22% and c by 0.26%, and the angles too.", "The r²SCAN gap changes by +14 meV when squeezed and by −15 meV when stretched, so dE/d ln V is −0.70 eV and dE/dP is 28.8 meV per GPa.", "The gap stays direct, so the least direct gap has nearly the same slope.", "A slope of under 1 eV in the volume is within the method's error, so even its sign is unsure."]}, "run_times": {"this_property": ["r²SCAN relaxation in a fixed cell, 9 runs (30 atoms, 60 k-points): from 18 s (1 step) to 55 s (6 steps) on 16 vCPUs (AMD EPYC), summing to 5.1 min.", "r²SCAN single point with band energies, 3 runs (30 atoms, 18 k-points): from 12 s (bands at 26 k-points) to 17 s (bands at 31 k-points) on 16 vCPUs (AMD EPYC), summing to 43 s.", "Together these used 93 vCPU-minutes."]}}